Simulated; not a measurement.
{"formula": "Y2RhIr3P4", "space_group": "P-4m2", "property": "optical response and colour of a metal", "method": {"name": "r²SCAN", "program": "dft", "known_error": "In our tests on 21 metals, its reflectance near 633 nm missed the measured one by 4 percentage points in the median, but by 19 to 28 in copper, TiN and AuAl₂, and in an earlier test by 38 in VN."}, "notes": ["The spectrum is that of independent particles, without local fields or spin–orbit coupling. The free electrons' damping isn't calculated, but taken as 0.1 eV. The transitions between bands are smeared by 0.1 eV, and their lifetimes, which would smooth peaks and dips, are left out.", "A reflectance is a flat surface's at normal incidence, and the colour is that of its mirror reflection in daylight. They and ε are means over polarisations. The film is free-standing and has that mean ε, and the sunlight is AM1.5G. The sphere is far smaller than the wavelength, and a value for a range is a mean over photon energy.", "The lowest plasmon is taken as the first energy at which ε₁ rises through zero with an ε₂ under 2, or under 5 if that zero is sharp. The strongest peak of energy loss can lie far higher. Over 8 eV ε₁ often grazes zero, so the plasmon can be many eV wide, and another zero could have counted. Its energy hasn't been tested against measurement."], "values": {"unscreened_plasma_energy_of_free_electrons_eV": 3.56, "least_unscreened_plasma_energy_over_polarisations_eV": 2.92, "polarisation_of_plasmon_and_onset": "across c", "lowest_plasmon_eV": 20.43, "interband_onset_eV": null, "reflectance_percent": {"450 nm": 40, "550 nm": 43, "633 nm": 44, "650 nm": 45}, "permittivity_at_633_nm": {"ε1": 5.2, "ε2": 15}, "interband_ε2": {"0.5 eV": 39, "0.75 eV": 24, "1 eV": 20, "1.25 eV": 19, "1.5 eV": 16, "2 eV": 15, "3 eV": 13, "5 eV": 8.7}, "colour_CIELAB": {"L*": 72, "a*": 0, "b*": 3, "C*": 3}, "sunlight_absorbed_by_an_opaque_piece_percent": 51, "daylight_through_a_10_nm_film_percent": 31, "width_of_hyperbolic_range_eV": 0.0, "absorption_of_a_small_sphere_in_water_um2_per_um3": {"400 to 700 nm": 13, "700 to 1350 nm": 7.0}, "mean_interband_ε2_from_800_to_2500_nm": 22}, "structure": {"cell": {"a": 4.119, "c": 9.465}, "sites": [["Y", "2g", 0, 0.5, 0.2579], ["Rh", "1a", 0, 0, 0], ["Ir", "1b", 0.5, 0.5, 0], ["Ir", "2g", 0, 0.5, 0.614], ["P", "1c", 0.5, 0.5, 0.5], ["P", "1d", 0, 0, 0.5], ["P", "2g", 0, 0.5, 0.8602]], "relaxed_in": "r²SCAN", "starting_structure": "a calculated one from the Alexandria database"}, "ground_state": {"method": "r²SCAN", "program": "dft", "energy_above_hull_meV_per_atom": 44, "magnetic_order": "none"}, "notes_on_the_results": {"notes": ["The free electrons' plasma energy is 3.56 eV (3.8 across c and 2.9 along c). The plasmon is given for light polarised across c, where the crystal conducts best. That polarisation's ε₁ first rises through zero at 1.15 eV, but with an ε₂ of 17 that is too damped to count as a plasmon. The lowest zero that is sharp, or has little loss, is the plasmon at 20.43 eV.", "For light polarised across c, the ε₂ of the transitions between bands is already over 1 at 0.3 eV, the lowest energy that is looked at, so no onset is given. A clear window, in which it stays under 1 just above the plasmon, is looked for only where the plasmon lies under 5 eV.", "At 633 nm, depending on the polarisation, it reflects 41% across c and 50% along c, a contrast of 8 points by the unrounded values.", "The absorption of a small sphere of it in water has no strong, clear peak between 0.5 and 5 eV, but rises to 49 μm² per μm³ by 5 eV. The sphere's plasmon needs ε₁ near −3.5 and a small ε₂.", "From 0.69 eV to 1.15 eV, ε₁ is negative for one polarisation and positive for another. But to count as hyperbolic it has to be larger in size than ε₂ in both, and no such range is 0.05 eV wide. Within that stretch it comes nearest at 0.88 eV, where ε is −10 + 20i across c and 7.9 + 29i along c."]}, "run_times": {"this_property": ["r²SCAN single point with independent-particle optics (10 atoms, 384 k-points, 192-point k-mesh for the optics, 135 bands, k·p interpolation between the k-points): 90 s on 4 vCPUs (AMD EPYC)."]}}